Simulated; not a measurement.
{"series": "Guests put into the same voids of amorphous Ni₅₀Ta₅₀, in which only the guest changes", "guest": "Zr", "host": "amorphous Ni₅₀Ta₅₀", "what": "One extra Zr atom, put in turn into each cell's roomiest void and the roomiest that lies 4.5 Å or more from that, and the lowest way that was found out of the place in which it comes to rest. That can be the site of a host atom, which it has pushed away. These are single hops, often uphill or with neighbours moving too, and not a path across the film.", "method": "Plane-wave PAW DFT in our DFT code, in neutral cells at the host's own lattice, with a Gaussian smearing of 0.1 eV and no vibrational terms. r²SCAN relaxed the atoms to about 0.025 eV/Å, and ran climbing-image elastic bands to 0.06, at the one k-point (¼, ¼, ¼) and without the program's default test that a top has only one unstable direction. Its energies are single points with a search for lower electronic states, on a shifted 2×2×2 mesh, with a smooth cutoff centred on 510 eV, and are extrapolated to no smearing. PBEsol and RPBE have the same structures, scaled to the host's volume in that functional, with no relaxation or search of their own, so a very low barrier can come out negative. They start from r²SCAN's state, or for a foreign guest from V to Ni afresh, with a moment on it.", "search": "The learned potential PET-MAD-S 1.6 let the guest fall, up to six times, to any lower state that it found within 2 Å or behind a barrier under 0.3 eV. It then pulled it in up to 16 directions until it rested in a well 2 Å or more away, and relaxed up to six of those paths. r²SCAN ran up to four of the lowest. From r²SCAN's start, another learned potential then made bands to up to 32 points around the guest, and r²SCAN ran up to three of the lowest. Where r²SCAN met a lower start, both searches proposed again from there, for up to six rounds in all. r²SCAN's lowest band from the last start that moves the guest 1.8 Å or more is given, with any that ends in a well preferred. In 1 of the voids a like guest's result pointed to a much lower path or site, so its path, or its whole structure with this guest in its place, was tried too, with more rounds from any lower start. ", "definitions": "The solution energy is the cell's with the guest, less the host's and that of an atom of the guest's element. Where the host relaxed to a lower state once the guest was taken out, that state is the reference (host_settled_by_eV). The barrier is the path's top over its start, and the top over the element is the sum of those two. Any settling of the glass along the path counts in its top and end. An element's reference is its crystal, relaxed in each functional: hexagonal close-packed Zr. A rate is (kT/h) exp(−barrier/kT), with that prefactor assumed, for a guest that is already at the start. It ignores the hop back, and so is no rate of diffusion. Neighbours lie within 0.45 Å of the sum of the two covalent radii. Charges and volumes are Bader's, and are null where the program warned of unstable basins at or beside the guest, and for Be, whose charges proved erratic. Moments are Hirshfeld's, and in a host that is otherwise no magnet a small one on the cell alone may be an artefact. atoms_near lists those within 3.6 Å of the guest, by their x, y and z from it in Å. band is at the one k-point, and gives each image's distance of the guest from its start in Å, and its energy in eV. Of the other bands, an unfinished one was usually stopped as too high, so its top is no saddle, and one to no well ends under 0.05 eV below its top. band's_warnings are the program's own codes. estimated_change_at_a_relaxed_volume_eV comes from the pressures and the bulk modulus, and isn't included in any value.", "lab_check": "This missed its check. In 16 scored cases in glasses of metals alone, the main method's mean barrier was on average 48% from the measured activation energy of diffusion (Hahn et al., 1987; Dörner and Mehrer, 1991; Sharma et al., 1994; Faupel et al., 2003; Rigoni et al., 2024), and too low in all, where our mark was 20%. So these single hops' barriers and rates shouldn't be taken for those of long-range diffusion. Changes between guests in one glass were off by a mean of 0.18 eV, or 65% of their measured size, and 8 of the 8 over 0.3 eV had the right sign. Ag's mean barrier in CuZr was 32% over a doubtful measurement that we had set aside beforehand. No solution energy was checked.", "known_errors": "Sites differ, so in nitrides and carbides a case's mean solution energy has a standard error of about 0.24 eV (34% of its typical size), and its mean barrier one of 0.23 eV (18%). In other hosts those are 0.16 eV (26%) and 0.18 eV (16%). A missed path leaves a barrier too high, and a missed site leaves a solution energy too high and usually its barrier too low. A settling of the glass that no run exposed counts as binding, and leaves a solution energy too low. The later rounds of the search lowered the first round's top by over 0.1 eV in 161 of 791 voids. In 5% of hops the motion across the top is chiefly the host's, so the barrier of the guest's own step may differ. In 15 cases, a search twice as hard from another seed moved 90 solution energies by a mean of 0.24 eV (31% of their mean size): 22 down and 14 up by over 0.1 eV, and at worst by 2.0. It moved 88 barriers by a mean of 0.29 eV (22% of their mean size): 22 down and 24 up by over 0.1 eV, and at worst by 2.5. It moved those 15 cases' mean barriers by a mean of 0.16 eV (12% of their mean size). Going from the one k-point to the mesh moved 1309 barriers of voids and vacancies by a mean of 0.05 eV (5% of their mean size), and a 3×3×3 mesh then moved 16 voids' barriers by a mean of 0.02 eV (1% of their mean size). VASP's r²SCAN, on the same structures, differed from 23 barriers by a mean of 0.005 eV (0.5% of their mean size). The test of a top's order left 13 voids' barriers unchanged, 12 of them in metallic glasses. Three more, in trial cells of nitrides, gave no comparison, as the repeat found a lower start. No larger cell was tried.", "the_host": {"cells": "3 periodic cells with no surface, chosen from four or five for a low energy and no strong Bragg peak, though so small a cell can be partly ordered or demixed. Learned potentials quenched them from the melt (NEP89, under 1 GPa, at about 2 and 8 K/ps). The learned PET-MAD-S 1.6 annealed each briefly and kept whichever of 450 or more local disturbances, swaps of unlike atoms among them, lowered it, and r²SCAN relaxed it to about zero stress. Such a glass can still settle further, and a deposited film can be more porous, less pure or crystalline.", "atoms_in_a_cell": {"Ni": 50, "Ta": 50}, "in_r²SCAN_without_spin": {"density_g_cm3": 13.91, "one_cell's_rough_bulk_modulus_GPa": 230, "states_at_the_Fermi_level_per_eV_and_atom": 0.83, "mean_Bader_charges_e": {"Ni": -0.81, "Ta": 0.81}}}, "over_the_voids": {"solution_energy_eV": {"count": 6, "mean": {"r²SCAN": 0.71, "PBEsol": 0.62, "RPBE": 0.62}, "r²SCAN's_range": [-0.25, 2.21], "r²SCAN's_standard_error": 0.34, "methods'_agreement_beyond_0.05_eV": {"on_each_member's_sign": {"agree": 6, "disagree": 0}, "on_each_pair's_order": {"agree": 15, "disagree": 0}}}, "barrier_eV": {"count": 6, "mean": {"r²SCAN": 1.58, "PBEsol": 1.54, "RPBE": 1.39}, "r²SCAN's_range": [1.28, 1.81], "r²SCAN's_standard_error": 0.08, "methods'_agreement_beyond_0.05_eV": {"on_each_member's_sign": {"agree": 6, "disagree": 0}, "on_each_pair's_order": {"agree": 11, "disagree": 0, "too_close_to_tell": 4}}}, "top_over_the_element_eV": {"count": 6, "mean": {"r²SCAN": 2.29, "PBEsol": 2.17, "RPBE": 2.01}, "r²SCAN's_range": [3.89], "r²SCAN's_standard_error": 0.37, "methods'_agreement_beyond_0.05_eV": {"on_each_member's_sign": {"agree": 6, "disagree": 0}, "on_each_pair's_order": {"agree": 14, "disagree": 0, "too_close_to_tell": 1}}}}, "voids": [{"cell": 1, "solution_energy_eV": {"r²SCAN": 0.86, "PBEsol": 0.79, "RPBE": 0.82}, "barrier_eV": {"r²SCAN": 1.62, "PBEsol": 1.51, "RPBE": 1.38}, "top_over_the_element_eV": {"r²SCAN": 2.47, "PBEsol": 2.3, "RPBE": 2.19}, "end_over_start_eV": {"r²SCAN": 1.04, "PBEsol": 1.01, "RPBE": 0.94}, "log10_of_the_hop's_rate_per_s": {"100 °C": {"r²SCAN": -9.0, "PBEsol": -7.5, "RPBE": -5.7, "spread": 3.3}, "400 °C": {"r²SCAN": 1.0, "PBEsol": 1.8, "RPBE": 2.8, "spread": 1.8}}, "in_r²SCAN": {"start's_distance_from_the_void_Å": 2.6, "at_the_start": {"neighbours": {"Ni": {"count": 6, "shortest_Å": 2.42, "mean_Å": 2.62}, "Ta": {"count": 10, "shortest_Å": 2.57, "mean_Å": 3.26}}, "charge_e": 1.22, "volume_Å³": 13.1, "moment_μB": 0.0}, "host_atoms_displaced_over_1_Å_at_the_start": {"Ni": 2}, "rise_in_the_cell's_pressure_on_insertion_GPa": 3.45, "estimated_change_at_a_relaxed_volume_eV": {"solution_energy": -0.23, "barrier": -0.06}, "at_the_top": {"neighbours": {"Ni": {"count": 6, "shortest_Å": 2.47, "mean_Å": 2.72}, "Ta": {"count": 8, "shortest_Å": 2.82, "mean_Å": 3.18}}, "charge_e": 1.21, "volume_Å³": 13.9, "moment_μB": 0.0}, "moving_most_across_the_top": "Ni, 2.5 Å from the guest", "at_the_end": {"neighbours": {"Ni": {"count": 7, "shortest_Å": 2.53, "mean_Å": 2.8}, "Ta": {"count": 7, "shortest_Å": 2.78, "mean_Å": 2.99}}, "charge_e": 1.21, "volume_Å³": 13.7, "moment_μB": 0.0}, "jump_Å": 2.16, "neighbours_left_behind": 6, "other_atoms_that_moved_over_1_Å": ["Ni 2.4", "Ni 1.6"], "band": [[0.0, 0.0], [0.3, 0.29], [0.6, 0.77], [1.0, 1.44], [1.5, 1.62], [2.0, 1.33], [2.1, 1.06], [2.2, 0.95], [2.1, 0.76], [2.1, 1.16], [2.2, 1.04]], "band's_warnings": ["neb_end_point"], "other_bands'_tops_eV": ["1.62", "2.14", "2.02 (unfinished)", "2.15 (unfinished)"], "moved_with_spin": false, "rise_in_the_cell's_pressure_from_start_to_top_GPa": 0.41}}, {"cell": 1, "took_the_site_of_a_host_atom": "Ni", "solution_energy_eV": {"r²SCAN": 0.35, "PBEsol": 0.21, "RPBE": 0.3}, "barrier_eV": {"r²SCAN": 1.28, "PBEsol": 1.23, "RPBE": 1.05}, "top_over_the_element_eV": {"r²SCAN": 1.63, "PBEsol": 1.44, "RPBE": 1.34}, "end_over_start_eV": {"r²SCAN": 1.18, "PBEsol": 1.04}, "log10_of_the_hop's_rate_per_s": {"100 °C": {"r²SCAN": -4.4, "PBEsol": -3.7, "RPBE": -1.3, "spread": 3.1}, "400 °C": {"r²SCAN": 3.6, "PBEsol": 3.9, "RPBE": 5.3, "spread": 1.7}}, "in_r²SCAN": {"start's_distance_from_the_void_Å": 1.2, "at_the_start": {"neighbours": {"Ni": {"count": 6, "shortest_Å": 2.41, "mean_Å": 2.68}, "Ta": {"count": 8, "shortest_Å": 2.85, "mean_Å": 3.1}}, "charge_e": 1.22, "volume_Å³": 13.3, "moment_μB": 0.0, "atoms_near": "Ni -2.32 0.18 0.64; Ni 0.92 -1.80 1.40; Ni 0.20 -0.23 -2.49; Ni 0.30 -2.37 -1.08; Ta -0.64 2.16 -1.74; Ta 1.49 2.45 0.46; Ta -0.46 1.18 2.67; Ni -2.24 -0.02 -1.98; Ta 2.37 0.13 1.84; Ta 2.55 -1.04 -1.23; Ta -2.30 -2.03 -0.31; Ni -1.42 2.62 0.86; Ta -1.23 -1.83 2.63; Ta 2.38 1.53 -2.21"}, "host_atoms_displaced_over_1_Å_at_the_start": {"Ni": 3, "Ta": 1}, "rise_in_the_cell's_pressure_on_insertion_GPa": 3.15, "estimated_change_at_a_relaxed_volume_eV": {"solution_energy": -0.19, "barrier": -0.04}, "at_the_top": {"neighbours": {"Ni": {"count": 6, "shortest_Å": 2.45, "mean_Å": 2.77}, "Ta": {"count": 8, "shortest_Å": 2.93, "mean_Å": 3.15}}, "charge_e": 1.37, "volume_Å³": 13.8, "moment_μB": 0.0}, "moving_most_across_the_top": "Ni, 2.4 Å from the guest", "at_the_end": {"neighbours": {"Ni": {"count": 7, "shortest_Å": 2.48, "mean_Å": 2.69}, "Ta": {"count": 8, "shortest_Å": 2.91, "mean_Å": 3.2}}, "charge_e": 1.43, "volume_Å³": 13.1, "moment_μB": 0.0}, "jump_Å": 2.08, "neighbours_left_behind": 4, "other_atoms_that_moved_over_1_Å": ["Ni 2.2", "Ni 1.4", "Ni 1.3", "Ni 1.2", "Ni 1.2", "Ni 1.1", "Ni 1.0", "Ta 1.0", "Ta 1.0"], "band": [[0.0, 0.0], [0.1, 0.21], [0.1, 0.4], [0.3, 1.0], [0.7, 1.29], [1.1, 0.99], [1.5, 0.57], [1.6, 0.44], [1.6, 0.62], [1.8, 0.67], [2.1, 1.04]], "band's_warnings": ["neb_end_point"], "other_bands'_tops_eV": ["2.05", "2.41", "2.51 (unfinished)", "3.59 (unfinished)"], "moved_with_spin": false, "rise_in_the_cell's_pressure_from_start_to_top_GPa": 0.28}}, {"cell": 2, "took_the_site_of_a_host_atom": "Ta", "solution_energy_eV": {"r²SCAN": 0.48, "PBEsol": 0.38, "RPBE": 0.44}, "barrier_eV": {"r²SCAN": 1.81, "PBEsol": 1.97, "RPBE": 1.75}, "top_over_the_element_eV": {"r²SCAN": 2.29, "PBEsol": 2.34, "RPBE": 2.18}, "end_over_start_eV": {"r²SCAN": 0.67, "PBEsol": 0.76, "RPBE": 0.7}, "log10_of_the_hop's_rate_per_s": {"100 °C": {"r²SCAN": -11.5, "PBEsol": -13.7, "RPBE": -10.7, "spread": 3.0}, "400 °C": {"r²SCAN": -0.4, "PBEsol": -1.6, "RPBE": 0.1, "spread": 1.7}}, "in_r²SCAN": {"start's_distance_from_the_void_Å": 1.7, "at_the_start": {"neighbours": {"Ni": {"count": 5, "shortest_Å": 2.59, "mean_Å": 2.88}, "Ta": {"count": 9, "shortest_Å": 2.74, "mean_Å": 3.08}}, "charge_e": 1.11, "volume_Å³": 14.5, "moment_μB": 0.0}, "host_atoms_displaced_over_1_Å_at_the_start": {"Ni": 2, "Ta": 2}, "rise_in_the_cell's_pressure_on_insertion_GPa": 3.32, "estimated_change_at_a_relaxed_volume_eV": {"solution_energy": -0.21, "barrier": -0.2}, "at_the_top": {"neighbours": {"Ni": {"count": 5, "shortest_Å": 2.71, "mean_Å": 2.96}, "Ta": {"count": 11, "shortest_Å": 2.75, "mean_Å": 3.19}}, "charge_e": 1.24, "volume_Å³": 14.5, "moment_μB": 0.0}, "moving_most_across_the_top": "Ta, 2.8 Å from the guest", "at_the_end": {"neighbours": {"Ni": {"count": 6, "shortest_Å": 2.55, "mean_Å": 2.61}, "Ta": {"count": 8, "shortest_Å": 2.79, "mean_Å": 3.14}}, "charge_e": 1.27, "volume_Å³": 13.1, "moment_μB": 0.0}, "jump_Å": 2.74, "neighbours_left_behind": 7, "other_atoms_that_moved_over_1_Å": ["Ta 2.5", "Ta 2.3", "Ta 1.3", "Ta 1.2", "Ni 1.1"], "band": [[0.0, 0.0], [0.1, 0.4], [0.2, 0.72], [0.5, 1.84], [0.7, 1.25], [1.0, 1.38], [1.3, 1.58], [2.0, 1.63], [2.3, 1.61], [2.6, 1.17], [2.7, 0.73]], "other_bands'_tops_eV": ["1.95", "3.75 (unfinished)"], "moved_with_spin": false, "rise_in_the_cell's_pressure_from_start_to_top_GPa": 1.29}}, {"cell": 2, "solution_energy_eV": {"r²SCAN": -0.25, "PBEsol": -0.29, "RPBE": -0.3}, "end_over_start_eV": {"PBEsol": 1.03, "RPBE": 0.91}, "log10_of_the_hop's_rate_per_s": {"100 °C": {"r²SCAN": -6.8, "PBEsol": -6.1, "RPBE": -5.0, "spread": 1.8}, "400 °C": {"r²SCAN": 2.2, "PBEsol": 2.6, "RPBE": 3.2, "spread": 1.0}}, "in_r²SCAN": {"start's_distance_from_the_void_Å": 3.4, "at_the_start": {"neighbours": {"Ni": {"count": 8, "shortest_Å": 2.58, "mean_Å": 2.86}, "Ta": {"count": 8, "shortest_Å": 2.73, "mean_Å": 3.16}}, "charge_e": 1.39, "volume_Å³": 13.8, "moment_μB": 0.0}, "host_atoms_displaced_over_1_Å_at_the_start": {"Ni": 4, "Ta": 1}, "rise_in_the_cell's_pressure_on_insertion_GPa": 3.5, "estimated_change_at_a_relaxed_volume_eV": {"solution_energy": -0.24, "barrier": -0.04}, "at_the_top": {"neighbours": {"Ni": {"count": 8, "shortest_Å": 2.44, "mean_Å": 2.74}, "Ta": {"count": 7, "shortest_Å": 2.79, "mean_Å": 3.16}}, "charge_e": 1.31, "volume_Å³": 13.3, "moment_μB": 0.0}, "moving_most_across_the_top": "the guest", "at_the_end": {"neighbours": {"Ni": {"count": 8, "shortest_Å": 2.61, "mean_Å": 2.86}, "Ta": {"count": 7, "shortest_Å": 2.79, "mean_Å": 3.12}}, "charge_e": 1.41, "volume_Å³": 13.9, "moment_μB": 0.0}, "jump_Å": 3.82, "neighbours_left_behind": 10, "other_atoms_that_moved_over_1_Å": ["Ni 2.8", "Ni 2.7", "Ni 2.1", "Ta 1.5", "Ta 1.3"], "band": [[0.0, 0.0], [0.3, 0.57], [1.1, 1.0], [1.5, 0.98], [1.9, 0.86], [2.9, 1.45], [3.8, 0.98]], "moved_with_spin": false, "rise_in_the_cell's_pressure_from_start_to_top_GPa": 0.29}}, {"cell": 3, "took_the_site_of_a_host_atom": "Ni", "solution_energy_eV": {"r²SCAN": 0.6, "PBEsol": 0.58, "RPBE": 0.5}, "barrier_eV": {"r²SCAN": 1.63, "PBEsol": 1.48, "RPBE": 1.34}, "top_over_the_element_eV": {"r²SCAN": 2.24, "PBEsol": 2.06, "RPBE": 1.83}, "end_over_start_eV": {"r²SCAN": 0.18, "PBEsol": 0.12, "RPBE": 0.05}, "log10_of_the_hop's_rate_per_s": {"100 °C": {"r²SCAN": -9.2, "PBEsol": -7.1, "RPBE": -5.2, "spread": 4.0}, "400 °C": {"r²SCAN": 0.9, "PBEsol": 2.1, "RPBE": 3.1, "spread": 2.2}}, "in_r²SCAN": {"start's_distance_from_the_void_Å": 2.0, "at_the_start": {"neighbours": {"Ni": {"count": 5, "shortest_Å": 2.63, "mean_Å": 2.8}, "Ta": {"count": 9, "shortest_Å": 2.88, "mean_Å": 2.99}}, "charge_e": 1.2, "volume_Å³": 13.5, "moment_μB": 0.0}, "host_atoms_displaced_over_1_Å_at_the_start": {"Ni": 2}, "rise_in_the_cell's_pressure_on_insertion_GPa": 3.71, "estimated_change_at_a_relaxed_volume_eV": {"solution_energy": -0.27, "barrier": -0.04}, "at_the_top": {"neighbours": {"Ni": {"count": 8, "shortest_Å": 2.46, "mean_Å": 2.9}, "Ta": {"count": 9, "shortest_Å": 2.9, "mean_Å": 3.28}}, "charge_e": 1.32, "volume_Å³": 13.8, "moment_μB": 0.0}, "moving_most_across_the_top": "Ta, 3.1 Å from the guest", "at_the_end": {"neighbours": {"Ni": {"count": 6, "shortest_Å": 2.46, "mean_Å": 2.8}, "Ta": {"count": 8, "shortest_Å": 2.87, "mean_Å": 3.01}}, "charge_e": 1.24, "volume_Å³": 13.5, "moment_μB": 0.0}, "jump_Å": 2.69, "neighbours_left_behind": 7, "other_atoms_that_moved_over_1_Å": ["Ni 2.8", "Ni 2.8", "Ta 2.7", "Ta 2.7"], "band": [[0.0, 0.0], [0.1, 0.47], [0.5, 1.05], [0.7, 1.13], [0.7, 1.09], [0.8, 1.48], [1.4, 1.38], [2.0, 1.68], [2.5, 1.43], [2.7, 0.83], [2.7, 0.33]], "moved_with_spin": false, "rise_in_the_cell's_pressure_from_start_to_top_GPa": 0.26}}, {"cell": 3, "took_the_site_of_a_host_atom": "Ni", "solution_energy_eV": {"r²SCAN": 2.21, "PBEsol": 2.07, "RPBE": 1.96}, "barrier_eV": {"r²SCAN": 1.68, "PBEsol": 1.67, "RPBE": 1.5}, "top_over_the_element_eV": {"r²SCAN": 3.89, "PBEsol": 3.74, "RPBE": 3.46}, "end_over_start_eV": {"r²SCAN": 0.56, "PBEsol": 0.77, "RPBE": 0.59}, "log10_of_the_hop's_rate_per_s": {"100 °C": {"r²SCAN": -9.8, "PBEsol": -9.7, "RPBE": -7.4, "spread": 2.4}, "400 °C": {"r²SCAN": 0.6, "PBEsol": 0.6, "RPBE": 1.9, "spread": 1.3}}, "in_r²SCAN": {"start's_distance_from_the_void_Å": 1.6, "at_the_start": {"neighbours": {"Ni": {"count": 6, "shortest_Å": 2.5, "mean_Å": 2.73}, "Ta": {"count": 8, "shortest_Å": 2.76, "mean_Å": 3.03}}, "charge_e": 1.17, "volume_Å³": 13.3, "moment_μB": 0.0, "atoms_near": "Ni -1.05 -0.61 -2.18; Ni -0.89 -1.89 1.56; Ni -0.29 2.32 1.17; Ni 2.62 0.44 -0.41; Ni -0.43 -2.57 -0.79; Ta 1.61 -1.40 -1.76; Ta -1.63 1.93 -1.25; Ta -0.94 0.44 2.69; Ta 1.94 0.91 2.04; Ta 1.76 -2.20 1.05; Ta -2.89 -0.82 0.42; Ta 1.50 2.51 -0.87; Ni -2.66 1.64 1.00; Ni 0.76 -1.34 3.24"}, "host_atoms_displaced_over_1_Å_at_the_start": {"Ni": 3, "Ta": 1}, "rise_in_the_cell's_pressure_on_insertion_GPa": 3.7, "estimated_change_at_a_relaxed_volume_eV": {"solution_energy": -0.27, "barrier": -0.14}, "at_the_top": {"neighbours": {"Ni": {"count": 9, "shortest_Å": 2.44, "mean_Å": 2.8}, "Ta": {"count": 7, "shortest_Å": 2.83, "mean_Å": 3.27}}, "charge_e": 1.39, "volume_Å³": 13.5, "moment_μB": 0.0, "atoms_near": "Ni 0.70 -0.17 -2.33; Ni 1.10 -2.13 -0.58; Ni 0.34 -1.55 1.94; Ni -1.29 2.01 1.29; Ta 0.07 2.39 -1.51; Ni 1.07 2.46 0.96; Ni -1.57 -1.81 -1.67; Ni -2.22 1.77 -0.68; Ta -2.20 -0.74 1.78; Ta 0.52 0.90 2.79; Ni -1.05 -2.81 0.48; Ta 3.01 -0.45 -1.19; Ni -3.28 -0.41 -0.57; Ta -1.89 0.56 -2.73"}, "moving_most_across_the_top": "the guest", "at_the_end": {"neighbours": {"Ni": {"count": 9, "shortest_Å": 2.59, "mean_Å": 2.73}, "Ta": {"count": 6, "shortest_Å": 3.03, "mean_Å": 3.22}}, "charge_e": 1.53, "volume_Å³": 13.4, "moment_μB": 0.0}, "jump_Å": 2.62, "neighbours_left_behind": 7, "other_atoms_that_moved_over_1_Å": ["Ta 2.8", "Ni 2.1", "Ni 1.1"], "band": [[0.0, 0.0], [0.1, 0.13], [0.3, 0.8], [0.7, 1.22], [1.0, 1.7], [1.4, 1.83], [1.7, 1.81], [1.9, 1.75], [2.0, 1.43], [2.3, 0.99], [2.6, 0.78]], "other_bands'_tops_eV": ["2.07 (unfinished)"], "moved_with_spin": false, "rise_in_the_cell's_pressure_from_start_to_top_GPa": 0.86}}], "run_times": ["a search for paths on the learned potential PET-MAD-S 1.6 (101 atoms): 4,750 s on 16 vCPUs (AMD EPYC).", "r²SCAN relaxations and elastic bands in our DFT code, for a guest in a void, 10 runs (101 atoms): 45 to 142 s each on one H100.", "searches for saddles and their ends with a learned potential, and not DFT, 6 runs (101 atoms): 8 to 236 s each on one shared H100.", "searches for lower electronic states, and single points in r²SCAN, PBEsol and RPBE, in our DFT code, 7 runs (100 to 101 atoms): 60 to 195 s each on one H100.", "r²SCAN relaxation of an element's crystal in our DFT code (2 atoms): 12 s on 8 vCPUs (AMD EPYC).", "PBEsol relaxation of an element's crystal in our DFT code (2 atoms): 8 s on 8 vCPUs (AMD EPYC).", "RPBE relaxation of an element's crystal in our DFT code (2 atoms): 9 s on 8 vCPUs (AMD EPYC).", "searches for lower electronic states, and single points in r²SCAN, PBEsol and RPBE, in our DFT code, 2 runs (100 atoms): 58 to 72 s each on one H200."]}